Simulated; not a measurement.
{"formula": "Te4O9", "space_group": "R-3", "property": "core-level binding energy in X-ray photoemission", "of": {"line": "O 1s"}, "method": {"name": "HSE06 without the valence electrons' spin–orbit coupling, with a core electron taken out of one atom in a supercell of 52 atoms, and the valence electrons relaxed (ΔSCF)", "program": "dft", "known_error": "In our tests without moments, this calculation in HSE06 missed 25 measured lines of B to Ti by 0.45 eV on average, mostly on the low side."}, "notes": ["The hole leaves the supercell charged. The DFT code adds 0.49 eV for its periodic images, with the electrons' permittivity of 3.7 to 5.1 that it gives in r²SCAN.", "Counted from the valence band's top, an energy tells as much of that top as of the atom's charge, and a spectrum that is counted from the Fermi level would lie higher.", "The sites of O are numbered as the structure lists them, and a value without a site is the mean over its atoms.", "The energies are the calculation's own, with no measured line to set their scale. In the supercell, the DFT code's search for a lower state of the electrons was off. Satellites, vibrations and surfaces are left out.", "The remaining notes are on the crystal's structure and ground state.", "The gap in r²SCAN+rVV10 is typically 20 to 30% too narrow, by our tests."], "structure": {"cell": {"a": 9.327, "c": 14.464}, "sites": [["Te", "6c", 0, 0, 0.1817], ["Te", "18f", 0.0214, 0.2847, 0.5808], ["O", "18f", 0.0187, 0.1735, 0.2593], ["O", "18f", 0.0303, 0.7713, 0.5461], ["O", "18f", 0.0328, 0.1795, 0.9004]], "relaxed_in": "r²SCAN+rVV10", "starting_structure": "a measured one from the Crystallography Open Database"}, "values": {"binding_energy_from_the_valence_band_top_eV": 527.36, "binding_energy_from_the_valence_band_top_by_site_eV": {"O1": 527.12, "O2": 527.24, "O3": 527.72}, "counted_from": "the valence band's top"}, "ground_state": {"method": "r²SCAN+rVV10", "program": "dft", "energy_above_hull_meV_per_atom": 0, "magnetic_order": "none"}, "notes_on_the_results": {"notes": ["The same calculation in plain r²SCAN gives a mean of 528.57 eV. Part of that difference is the core's own, and alike in all of the element's crystals.", "The energies include +0.05 eV, by which a finer search of the k-points moves their zero in the ground state's own functional."]}, "run_times": {"this_property": ["HSE06 single point (26 atoms, 18 k-points): 20 s on 16 vCPUs (AMD EPYC).", "r²SCAN DFPT permittivity and Born charges with their ground state (26 atoms, 50 k-points, 50-point k-mesh for the density and further k-points of its own for the field's response): 38 s on 4 vCPUs (AMD EPYC 9R45).", "pydefect, image-charge correction: 2 s on 4 vCPUs (AMD EPYC).", "HSE06 ΔSCF core-level binding energy from a ground state and a spin-polarised core-hole run, 3 runs (52 atoms, 9 k-points): 21 to 28 min each on 16 vCPUs (AMD EPYC), summing to 72 min.", "r²SCAN+rVV10 single point (26 atoms, 18 k-points): 26 s on 4 vCPUs (Intel Xeon).", "r²SCAN single point (26 atoms, 18 k-points): 12 s on 4 vCPUs (AMD EPYC).", "r²SCAN ΔSCF core-level binding energy from a ground state and a spin-polarised core-hole run, 3 runs (52 atoms, 9 k-points): 47 to 67 s each on 16 vCPUs (AMD EPYC), summing to 2.7 min.", "Together these used 20 vCPU-hours."]}}